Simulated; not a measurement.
{"formula": "W5Al", "space_group": "Cmmm", "property": "relaxed structure and formation energy", "method": {"name": "r²SCAN", "program": "dft", "known_error": "On alloys and other crystals with few anions or none in our tests, it missed measured formation enthalpies by 0.05 eV per atom and volumes by 1.5% on average. Its competing phases and elements may have used any of our builds. Put on one zero, their energies agreed within 0.13 meV per atom in nine of ten, but about one magnetic run in fifty ended in another state."}, "notes": ["A learned potential took the relaxation's first steps, and DFT finished it. No distortion of lower symmetry was looked for, except any that an order of spins or orbitals brings, so the crystal may be unstable against one.", "The values with spin–orbit coupling rest on a further run, with no atom moved. All the others leave it out.", "The hull is built from a list of measured and predicted phases of these elements, in the same method. Most of those were relaxed by a learned potential and then loosely by DFT, which in a few left the potential's cell as it was.", "In our tests the cohesive energies of 22 transition metals missed by 0.4 eV per atom on average, and a compound carries its elements' errors in proportion.", "The states at the Fermi level are averaged over about 0.1 eV.", "A label such as W1 counts that element's sites, in the structure's order.", "The formation energy is relative to bcc W and fcc Al.", "Our list of phases has no other structure of this formula, so none was compared."], "values": {"formation_energy_eV_per_atom": 0.042, "energy_above_hull_meV_per_atom": 96, "cohesive_energy_eV_per_atom": 7.2, "band_gap_eV": 0.0, "states_at_fermi_level_per_eV_per_atom": 0.42, "unenhanced_sommerfeld_coefficient_mJ_per_K2_per_mol_of_atoms": 0.99, "density_g_per_cm3": 16.68, "volume_Å3_per_atom": 15.7, "magnetic_order": "none", "formation_energy_with_spin_orbit_eV_per_atom": 0.045, "band_gap_with_spin_orbit_eV": 0.0, "states_at_fermi_level_with_spin_orbit_per_eV_per_atom": 0.44, "dimensions_of_bonding": 3, "is_polar": false, "nearest_neighbours_Å": {"W–W": 2.63, "W–Al": 2.74}, "neighbours": {"W1": "10 W (4 at 2.68, 2 at 3.18 and 4 at 3.19 Å) and 4 Al at 2.74 Å", "W2": "12 W at 2.68 to 3.18 Å and 2 Al at 3.10 Å", "W3": "12 W (6 at 2.63 to 2.74 and 6 at 3.15 to 3.19 Å) and 2 Al at 2.77 Å", "Al": "12 W (4 at 2.74, 4 at 2.77 and 4 at 3.10 Å) and 2 Al at 3.18 Å"}, "lowest_mixture_of_other_formulas": [{"formula": "W3Al", "space_group": "Pm-3n", "share_of_atoms": 0.667, "formation_energy_eV_per_atom": -0.082, "structure_is_by_analogy": true}, {"formula": "W", "share_of_atoms": 0.333}], "energy_above_that_mixture_meV_per_atom": 96}, "structure": {"cell": {"a": 3.176, "b": 13.302, "c": 4.459}, "sites": [["W", "2a", 0, 0, 0], ["W", "4i", 0, 0.3382, 0], ["W", "4j", 0, 0.171, 0.5], ["Al", "2c", 0.5, 0, 0.5]], "relaxed_in": "r²SCAN", "before_relaxation": {"source": "a calculated one from the Alexandria database", "space_group": "Cmmm", "cell": {"a": 3.193, "b": 13.388, "c": 4.48}, "sites": [["W", "2a", 0, 0, 0], ["W", "4i", 0, 0.3383, 0], ["W", "4j", 0, 0.1711, 0.5], ["Al", "2c", 0.5, 0, 0.5]]}}, "notes_on_the_results": {"notes": ["No lower state came from starting with parallel or opposed spins."]}, "run_times": {"relaxation_and_ground_state": ["The learned potential PET-MAD, first guess at the structure, which DFT may not use (6 atoms): 9 s on 4 vCPUs (Intel Xeon).", "r²SCAN single point, 10 runs: from 4 s (6 atoms, 400 k-points, light settings) to 24 s (6 atoms, 972 k-points) on 4 vCPUs, summing to 1.7 min.", "r²SCAN single point, 2 runs (12 atoms, spin-polarised, light settings): 6 s (192 k-points) and 7 s (200 k-points) on 16 vCPUs (AMD EPYC).", "r²SCAN relaxation (6 atoms, 450 k-points, 6 steps): 14 s on 4 vCPUs (Intel Xeon 6975P-C).", "r²SCAN single point with band energies (6 atoms, 450 k-points, bands at 375 k-points): 9 s on 4 vCPUs (AMD EPYC 9R45).", "r²SCAN single point with density of states (6 atoms, 288 k-points, 2,304-point k-mesh for the density of states): 10 s on 4 vCPUs (Intel Xeon 6975P-C).", "r²SCAN+SOC single point with density of states (6 atoms, 288 k-points, 2,304-point k-mesh for the density of states): 23 s on 16 vCPUs (Intel Xeon).", "Together these used 19 vCPU-minutes."]}}